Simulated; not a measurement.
{"material": "amorphous ZrO₂ on monolayer MoTe₂", "family": "amorphous insulators on monolayer channels", "design": {"channel": "MoTe2", "host": "Zr", "guest": "Zr", "share": 0.4, "nitrogen": 0}, "what": "one periodic stack of amorphous ZrO₂ and monolayer MoTe₂, with two interfaces", "formula": "Mo12Zr45H8O94Te24", "method": "A stack is periodic, with one perfect trigonal prismatic sheet of 12 formula units between the two faces of a film of the insulator. The film was melted and quenched alone by the learned potential PET-MAD, with every mass set to 25 u, and four hydrogens on each face, which extra anions balance (two H₂O in an oxide). Restraints kept it within 21 Å, the anions apart, and each hydrogen on an anion near its face. That potential, with D3's dispersion, laid the sheet on the film and set the stack's height. Then r²SCAN+rVV10 relaxed its atoms for up to about eight steps at Γ, and r²SCAN at one other k-point lined up the sheet and the film's middle by the potentials at their atoms. The insulator's edges are medians over 6 cells of the glass alone, which PET-MAD quenched and r²SCAN relaxed. They are from PBE0 with 1/ε∞ of exact exchange, in one snapshot of PET-MAD's zero-point and 300 K vibrations. The sheet is cut from the 2H crystal, as r²SCAN+rVV10 relaxes that. Its edges are the free sheet's in HSE06, each moved as spin–orbit coupling moves r²SCAN's. The code is our DFT code, but for the crystal, the spin–orbit shifts and the glass's ε∞, which are VASP's.", "check_against_measurements": {"summary": "This method failed its check, against 20 barriers for holes by photoemission on MoS₂ and WS₂ of one or more layers. A change of insulator was 1.31 eV off (root mean square), where 0.5 was allowed and predicting no change gives 1.28. The values were 1.0 eV off, and the worst, one each of TiO₂ and ZnO, 2.5 eV. Three changes of channel on silica were 0.95 eV off, against 0.57. Six conduction edges by internal photoemission were from 0.4 eV too low to 1.4 eV too high. These figures are from before hydrogen was tethered to the anions in the melt. The channel's gap, which the barrier for electrons subtracts, is unchecked, as are the density, the permittivity and the bonds.", "properties": {}}, "caveats": ["The barriers rest on the dipoles of the film's faces, which the potential and the assumed amount of hydrogen set, and the standard errors leave that out. The potential feels no long-range field, and nothing keeps a film unpolarised. So a stack's barriers are for the film's middle, between faces whose own can differ by 2 eV. An insulator that is grown on a sheet may meet it quite differently, and its screening of the sheet's gap isn't included.", "A stack has a gap if r²SCAN gives it over 0.3 eV at its one k-point. The others are averaged in, and the mean is unsound if they are the majority.", "By our own rule, a cell is partly crystallised if its cations' strongest Bragg peak is over half a perfect crystal's. Glassy ones have 0.15 to 0.4 of it, and some lie between.", "The hybrid's gaps of these glasses can miss those of real films by about 2 eV either way. Silica's is 9.9 eV against a measured 8.9 (Afanas'ev and Stesmans, 2000).", "The quick quench leaves defects in some films, such as molecules of water, or silicon with under four anions."], "this_stack": {"electron_barrier_ev": 1.25, "hole_barrier_ev": 2.824, "r2scan_gap_at_one_k_point_ev": 1.521}, "mean_of_all_stacks": {"electron_barrier_ev": 1.382, "hole_barrier_ev": 2.693, "percent_with_a_gap": 100.0}, "partly_crystallised": false, "strongest_bragg_peak_of_the_cations": 0.237, "closest_pair_across_without_hydrogen": {"atoms": "Te–O", "angstrom": 3.11}, "hydrogens_on_no_anion": 0, "oxygens_with_two_or_more_hydrogens": 1, "quench_ps": 14.4, "structure_from_learned_potential": {"lattice_angstrom": [[12.271, 0.0, 0.0], [-6.135, 10.627, 0.0], [0.0, 0.0, 24.74]], "sites_fractional": [["Mo", 0.1905, 0.6666, 0.0753], ["Te", 0.8555, 0.3321, 0.003], ["Te", 0.8561, 0.3343, 0.1479], ["Mo", 0.3567, 0.9994, 0.0754], ["Te", 0.0243, 0.6664, 0.0023], ["Te", 0.0231, 0.6667, 0.1476], ["Mo", 0.1905, 0.1645, 0.0744], ["Te", 0.8572, 0.8344, 0.0027], ["Te", 0.8584, 0.8335, 0.1464], ["Mo", 0.3573, 0.5, 0.0738], ["Te", 0.0227, 0.1667, 0.0044], ["Te", 0.0256, 0.1671, 0.1481], ["Mo", 0.5246, 0.8332, 0.076], ["Te", 0.1887, 0.4991, 0.0024], ["Te", 0.1908, 0.4986, 0.1468], ["Mo", 0.526, 0.3328, 0.0726], ["Te", 0.1911, 0.9989, 0.0016], ["Te", 0.1902, 0.9992, 0.1482], ["Mo", 0.6897, 0.6663, 0.0745], ["Te", 0.3566, 0.3322, 0.001], ["Te", 0.3602, 0.3323, 0.1439], ["Mo", 0.8562, 0.0004, 0.076], ["Te", 0.5237, 0.6676, 0.0022], ["Te", 0.5232, 0.6643, 0.1478], ["Mo", 0.6895, 0.1656, 0.0758], ["Te", 0.3578, 0.8327, 0.0031], ["Te", 0.3572, 0.8325, 0.1485], ["Mo", 0.8568, 0.5005, 0.0747], ["Te", 0.5237, 0.1636, 0.0018], ["Te", 0.523, 0.1677, 0.1474], ["Mo", 0.0252, 0.8338, 0.0746], ["Te", 0.6919, 0.5013, 0.0011], ["Te", 0.6892, 0.4995, 0.1468], ["Mo", 0.0226, 0.3333, 0.0756], ["Te", 0.69, 0.9995, 0.0031], ["Te", 0.6904, 0.0002, 0.1496], ["Zr", 0.4645, 0.7793, 0.4276], ["O", 0.4287, 0.2858, 0.5781], ["O", 0.2737, 0.8617, 0.2742], ["Zr", 0.9669, 0.4104, 0.7474], ["Zr", 0.7548, 0.0484, 0.4323], ["O", 0.514, 0.3998, 0.7577], ["O", 0.8196, 0.9216, 0.6088], ["O", 0.199, 0.4756, 0.3906], ["O", 0.3253, 0.2179, 0.6918], ["Zr", 0.3315, 0.3785, 0.59], ["O", 0.9603, 0.3943, 0.3622], ["O", 0.9368, 0.2805, 0.6074], ["O", 0.2225, 0.0927, 0.4726], ["Zr", 0.8766, 0.6938, 0.4148], ["O", 0.3247, 0.6473, 0.476], ["Zr", 0.0145, 0.0416, 0.5985], ["Zr", 0.0387, 0.0487, 0.467], ["O", 0.8416, 0.6938, 0.6214], ["O", 0.6559, 0.8981, 0.3725], ["Zr", 0.7812, 0.3388, 0.3918], ["Zr", 0.9417, 0.9471, 0.3436], ["O", 0.6922, 0.1466, 0.3708], ["O", 0.5682, 0.8522, 0.5743], ["O", 0.1418, 0.329, 0.3104], ["Zr", 0.3698, 0.2134, 0.7749], ["O", 0.5308, 0.5363, 0.3241], ["O", 0.167, 0.3995, 0.5549], ["O", 0.3742, 0.8586, 0.5043], ["O", 0.0254, 0.9329, 0.5382], ["O", 0.0651, 0.7368, 0.644], ["O", 0.2153, 0.0068, 0.774], ["Zr", 0.2959, 0.1666, 0.3959], ["Zr", 0.2678, 0.9442, 0.4815], ["O", 0.6303, 0.458, 0.5263], ["O", 0.7976, 0.7648, 0.3611], ["O", 0.6755, 0.3208, 0.4588], ["Zr", 0.107, 0.4477, 0.6294], ["O", 0.6572, 0.6784, 0.5528], ["Zr", 0.0786, 0.5711, 0.396], ["O", 0.9138, 0.9448, 0.7665], ["Zr", 0.3862, 0.7945, 0.3001], ["O", 0.9952, 0.681, 0.3617], ["O", 0.8955, 0.2076, 0.7701], ["O", 0.8495, 0.3421, 0.5322], ["O", 0.388, 0.8619, 0.3784], ["O", 0.6732, 0.5569, 0.4222], ["Zr", 0.0416, 0.2753, 0.3745], ["O", 0.8075, 0.9199, 0.286], ["O", 0.9877, 0.1054, 0.6792], ["Zr", 0.3062, 0.679, 0.7569], ["O", 0.3206, 0.3855, 0.2534], ["O", 0.2636, 0.9729, 0.66], ["O", 0.8851, 0.2326, 0.4442], ["O", 0.492, 0.5017, 0.635], ["Zr", 0.9847, 0.1146, 0.7952], ["O", 0.4, 0.583, 0.7472], ["Zr", 0.5672, 0.5767, 0.48], ["O", 0.5803, 0.2483, 0.6546], ["O", 0.8371, 0.4713, 0.7527], ["O", 0.3488, 0.2178, 0.8533], ["O", 0.6048, 0.1866, 0.5536], ["Zr", 0.1868, 0.6688, 0.5184], ["O", 0.8819, 0.0994, 0.356], ["O", 0.9295, 0.7443, 0.7279], ["Zr", 0.5247, 0.5478, 0.7149], ["O", 0.1864, 0.8298, 0.5553], ["O", 0.2569, 0.4248, 0.6556], ["O", 0.6672, 0.7187, 0.7001], ["O", 0.4456, 0.689, 0.355], ["O", 0.1672, 0.2151, 0.772], ["Zr", 0.8422, 0.8647, 0.695], ["O", 0.8399, 0.9524, 0.4617], ["O", 0.1332, 0.5355, 0.7755], ["O", 0.2131, 0.7733, 0.7212], ["O", 0.9995, 0.5982, 0.5441], ["O", 0.3227, 0.6035, 0.2708], ["Zr", 0.9946, 0.7572, 0.567], ["O", 0.5998, 0.7592, 0.4696], ["Zr", 0.5014, 0.248, 0.5053], ["O", 0.0499, 0.3329, 0.6983], ["O", 0.4457, 0.0884, 0.457], ["O", 0.3793, 0.7778, 0.8205], ["O", 0.0243, 0.9273, 0.6574], ["O", 0.1526, 0.7454, 0.4516], ["Zr", 0.16, 0.837, 0.335], ["Zr", 0.7266, 0.8698, 0.5345], ["Zr", 0.2586, 0.46, 0.4685], ["O", 0.5161, 0.1901, 0.7652], ["Zr", 0.115, 0.872, 0.7123], ["Zr", 0.8141, 0.4808, 0.5083], ["O", 0.7819, 0.4607, 0.6009], ["O", 0.3432, 0.3236, 0.353], ["Zr", 0.982, 0.2921, 0.5163], ["Zr", 0.8496, 0.1546, 0.6845], ["O", 0.0041, 0.5087, 0.6748], ["O", 0.4219, 0.5196, 0.423], ["Zr", 0.7516, 0.2785, 0.6059], ["O", 0.9856, 0.1264, 0.5331], ["O", 0.734, 0.9661, 0.7038], ["O", 0.9815, 0.1059, 0.8723], ["O", 0.566, 0.9758, 0.4458], ["O", 0.5282, 0.9987, 0.3014], ["Zr", 0.6988, 0.0012, 0.307], ["O", 0.9955, 0.8833, 0.4214], ["O", 0.196, 0.6777, 0.3403], ["Zr", 0.5382, 0.998, 0.5348], ["O", 0.7217, 0.0366, 0.5177], ["Zr", 0.5819, 0.9058, 0.6511], ["O", 0.1159, 0.2723, 0.4551], ["Zr", 0.6659, 0.547, 0.602], ["O", 0.4539, 0.9642, 0.6174], ["Zr", 0.4035, 0.1322, 0.6257], ["Zr", 0.5467, 0.4073, 0.3711], ["O", 0.6984, 0.6702, 0.2497], ["Zr", 0.8918, 0.5951, 0.6806], ["O", 0.4625, 0.199, 0.357], ["O", 0.0959, 0.1123, 0.3846], ["Zr", 0.4935, 0.0546, 0.3765], ["Zr", 0.1721, 0.2491, 0.6921], ["O", 0.2637, 0.9809, 0.3886], ["O", 0.569, 0.8275, 0.2718], ["O", 0.3999, 0.4735, 0.5226], ["O", 0.689, 0.5073, 0.6851], ["Zr", 0.6485, 0.3397, 0.726], ["O", 0.3665, 0.0681, 0.548], ["O", 0.221, 0.6374, 0.6016], ["O", 0.8643, 0.6772, 0.5005], ["O", 0.0607, 0.916, 0.3045], ["O", 0.7917, 0.2864, 0.6938], ["O", 0.1831, 0.1993, 0.6101], ["O", 0.0899, 0.4856, 0.4775], ["O", 0.8929, 0.5179, 0.4329], ["Zr", 0.2739, 0.8081, 0.6405], ["O", 0.4417, 0.3143, 0.444], ["Zr", 0.6413, 0.729, 0.3131], ["O", 0.699, 0.0914, 0.6299], ["O", 0.6988, 0.4019, 0.345], ["O", 0.4133, 0.7833, 0.6851], ["Zr", 0.336, 0.4883, 0.3356], ["H", 0.253, 0.5574, 0.2465], ["H", 0.3558, 0.334, 0.2641], ["H", 0.2293, 0.3366, 0.2678], ["H", 0.7778, 0.739, 0.2377], ["H", 0.1894, 0.9884, 0.8112], ["H", 0.9933, 0.1249, 0.9103], ["H", 0.3857, 0.8164, 0.8548], ["H", 0.3189, 0.2475, 0.8823]]}, "structure_after_r2scan": {"lattice_angstrom": [[12.271, 0.0, 0.0], [-6.135, 10.627, 0.0], [0.0, 0.0, 24.74]], "sites_fractional": [["Mo", 0.2315, 0.6681, 0.0729], ["Te", 0.8987, 0.3344, 0.0013], ["Te", 0.899, 0.3355, 0.1457], ["Mo", 0.3999, 0.0038, 0.074], ["Te", 0.067, 0.6701, 0.0002], ["Te", 0.0667, 0.6684, 0.1469], ["Mo", 0.2331, 0.1659, 0.0741], ["Te", 0.9001, 0.8361, 0.0024], ["Te", 0.9002, 0.8346, 0.1451], ["Mo", 0.3998, 0.5029, 0.0722], ["Te", 0.0674, 0.1679, 0.003], ["Te", 0.0681, 0.1695, 0.1475], ["Mo", 0.5678, 0.8346, 0.0738], ["Te", 0.2314, 0.5013, 0.0], ["Te", 0.2326, 0.5013, 0.1439], ["Mo", 0.5714, 0.335, 0.0719], ["Te", 0.2338, 0.0017, 0.0006], ["Te", 0.234, 0.0021, 0.1481], ["Mo", 0.7299, 0.6658, 0.0734], ["Te", 0.4003, 0.3338, 0.001], ["Te", 0.4051, 0.3361, 0.1436], ["Mo", 0.8994, 0.0037, 0.0748], ["Te", 0.5664, 0.6691, 0.9999], ["Te", 0.5634, 0.6659, 0.1462], ["Mo", 0.7309, 0.1664, 0.0737], ["Te", 0.4007, 0.8361, 0.0015], ["Te", 0.3997, 0.8347, 0.1459], ["Mo", 0.9005, 0.5041, 0.073], ["Te", 0.5667, 0.1664, 0.9999], ["Te", 0.5668, 0.1695, 0.1468], ["Mo", 0.0699, 0.8362, 0.074], ["Te", 0.735, 0.5036, 0.9995], ["Te", 0.7335, 0.5009, 0.146], ["Mo", 0.0662, 0.3343, 0.0735], ["Te", 0.7336, 0.0013, 0.0011], ["Te", 0.732, 0.0021, 0.1476], ["Zr", 0.4517, 0.7881, 0.43], ["O", 0.4, 0.2601, 0.575], ["O", 0.2631, 0.857, 0.2723], ["Zr", 0.9607, 0.416, 0.7493], ["Zr", 0.7417, 0.0521, 0.4332], ["O", 0.5243, 0.411, 0.7634], ["O", 0.7999, 0.9231, 0.6132], ["O", 0.1818, 0.4696, 0.3928], ["O", 0.3214, 0.2602, 0.7034], ["Zr", 0.3197, 0.3693, 0.5936], ["O", 0.9473, 0.3934, 0.3609], ["O", 0.9253, 0.2795, 0.6091], ["O", 0.2036, 0.0774, 0.4741], ["Zr", 0.8617, 0.689, 0.4147], ["O", 0.3132, 0.641, 0.4778], ["Zr", 0.9963, 0.0451, 0.6021], ["Zr", 0.0262, 0.0472, 0.4689], ["O", 0.8381, 0.6973, 0.622], ["O", 0.6339, 0.9021, 0.3775], ["Zr", 0.7723, 0.3414, 0.391], ["Zr", 0.9297, 0.9454, 0.3462], ["O", 0.6832, 0.1517, 0.3676], ["O", 0.5603, 0.8518, 0.5739], ["O", 0.1294, 0.3278, 0.3117], ["Zr", 0.3709, 0.2237, 0.7772], ["O", 0.5176, 0.5384, 0.3231], ["O", 0.1539, 0.3956, 0.5563], ["O", 0.3676, 0.8528, 0.4985], ["O", 0.9952, 0.9282, 0.5416], ["O", 0.0641, 0.7459, 0.6429], ["O", 0.2107, 0.0205, 0.7709], ["Zr", 0.2856, 0.1615, 0.3962], ["Zr", 0.2575, 0.9348, 0.4718], ["O", 0.6159, 0.4532, 0.5289], ["O", 0.7819, 0.7598, 0.3615], ["O", 0.6642, 0.3155, 0.4603], ["Zr", 0.0984, 0.4485, 0.6291], ["O", 0.6492, 0.6794, 0.5535], ["Zr", 0.0676, 0.5697, 0.3951], ["O", 0.8928, 0.9369, 0.7709], ["Zr", 0.3725, 0.7893, 0.3024], ["O", 0.9788, 0.6757, 0.3609], ["O", 0.8776, 0.2114, 0.7721], ["O", 0.8363, 0.3403, 0.5333], ["O", 0.3783, 0.8737, 0.3803], ["O", 0.6591, 0.5538, 0.4251], ["Zr", 0.0288, 0.2722, 0.3751], ["O", 0.7952, 0.9144, 0.2874], ["O", 0.9683, 0.1017, 0.6834], ["Zr", 0.3038, 0.6801, 0.7567], ["O", 0.3037, 0.3793, 0.2519], ["O", 0.2639, 0.9835, 0.6563], ["O", 0.8737, 0.2361, 0.4438], ["O", 0.4834, 0.4912, 0.6353], ["Zr", 0.9526, 0.1057, 0.8009], ["O", 0.3939, 0.5797, 0.7481], ["Zr", 0.5511, 0.5746, 0.4813], ["O", 0.572, 0.2536, 0.6553], ["O", 0.8338, 0.4783, 0.7543], ["O", 0.3444, 0.2297, 0.8544], ["O", 0.5916, 0.184, 0.5588], ["Zr", 0.1756, 0.6654, 0.5179], ["O", 0.8667, 0.0946, 0.3572], ["O", 0.9313, 0.7498, 0.7286], ["Zr", 0.5165, 0.5425, 0.7154], ["O", 0.1758, 0.8327, 0.549], ["O", 0.2451, 0.4286, 0.6565], ["O", 0.6546, 0.7169, 0.6973], ["O", 0.408, 0.6836, 0.3624], ["O", 0.1292, 0.2093, 0.778], ["Zr", 0.8317, 0.8665, 0.6981], ["O", 0.8281, 0.9553, 0.4613], ["O", 0.1301, 0.5396, 0.7753], ["O", 0.2118, 0.7816, 0.7208], ["O", 0.9895, 0.5978, 0.5443], ["O", 0.3141, 0.6007, 0.2725], ["Zr", 0.9872, 0.7599, 0.5653], ["O", 0.5851, 0.7603, 0.4723], ["Zr", 0.4919, 0.2432, 0.5009], ["O", 0.0351, 0.3338, 0.6993], ["O", 0.4158, 0.0977, 0.4423], ["O", 0.3797, 0.7815, 0.8192], ["O", 0.0144, 0.932, 0.6597], ["O", 0.142, 0.7375, 0.449], ["Zr", 0.1394, 0.8311, 0.3285], ["Zr", 0.7189, 0.8692, 0.5339], ["Zr", 0.246, 0.4553, 0.4703], ["O", 0.5121, 0.1943, 0.7656], ["Zr", 0.1133, 0.8812, 0.71], ["Zr", 0.8018, 0.4794, 0.5091], ["O", 0.776, 0.464, 0.6011], ["O", 0.328, 0.3221, 0.3552], ["Zr", 0.9687, 0.2907, 0.5167], ["Zr", 0.8359, 0.1566, 0.6882], ["O", 0.0012, 0.5162, 0.6763], ["O", 0.4103, 0.5145, 0.424], ["Zr", 0.7442, 0.2813, 0.6076], ["O", 0.9739, 0.127, 0.535], ["O", 0.7225, 0.9667, 0.7086], ["O", 0.9387, 0.0937, 0.8782], ["O", 0.5575, 0.9985, 0.4482], ["O", 0.5173, 0.9923, 0.2985], ["Zr", 0.6852, 0.9926, 0.3085], ["O", 0.9768, 0.878, 0.423], ["O", 0.1829, 0.679, 0.3397], ["Zr", 0.5288, 0.9925, 0.5352], ["O", 0.7144, 0.0385, 0.5192], ["Zr", 0.5799, 0.9019, 0.6521], ["O", 0.1014, 0.2674, 0.4565], ["Zr", 0.6611, 0.5511, 0.6025], ["O", 0.4454, 0.9577, 0.6168], ["Zr", 0.414, 0.1213, 0.6167], ["Zr", 0.5295, 0.4074, 0.3711], ["O", 0.72, 0.6633, 0.2474], ["Zr", 0.8891, 0.6012, 0.6809], ["O", 0.4472, 0.2014, 0.3502], ["O", 0.0825, 0.1094, 0.3863], ["Zr", 0.4887, 0.0634, 0.3701], ["Zr", 0.1544, 0.2539, 0.6988], ["O", 0.2309, 0.9706, 0.3834], ["O", 0.5577, 0.8146, 0.2762], ["O", 0.3854, 0.4648, 0.5254], ["O", 0.6861, 0.5115, 0.6855], ["Zr", 0.6457, 0.3452, 0.7274], ["O", 0.3784, 0.0557, 0.5374], ["O", 0.2112, 0.6392, 0.6012], ["O", 0.8535, 0.6748, 0.5011], ["O", 0.0353, 0.9073, 0.3015], ["O", 0.7853, 0.2954, 0.6941], ["O", 0.165, 0.198, 0.618], ["O", 0.0774, 0.4816, 0.4797], ["O", 0.8818, 0.5155, 0.4339], ["Zr", 0.2674, 0.8066, 0.6411], ["O", 0.4301, 0.3149, 0.444], ["Zr", 0.6471, 0.7208, 0.3031], ["O", 0.6871, 0.0912, 0.6341], ["O", 0.6857, 0.4047, 0.3473], ["O", 0.4066, 0.7802, 0.6844], ["Zr", 0.3197, 0.4872, 0.3371], ["H", 0.2784, 0.5604, 0.2383], ["H", 0.3419, 0.3288, 0.2595], ["H", 0.2138, 0.3278, 0.2651], ["H", 0.805, 0.7264, 0.2377], ["H", 0.1796, 0.0004, 0.8076], ["H", 0.9814, 0.1244, 0.9125], ["H", 0.3919, 0.805, 0.8565], ["H", 0.3214, 0.2607, 0.8854]]}, "definitions": "The barrier for holes is the channel's valence edge less the insulator's, and that for electrons is the insulator's conduction edge less the channel's. By our own rule, the glass's valence edge passes over one filled level for every 20 anions, which in oxides usually puts it 0.2 to 0.7 eV under the highest, and with nitrogen can put it further. Its conduction edge passes over up to as many empty levels that are spread over fewer than ten atoms.", "run_times": ["r²SCAN and HSE06 on the channel in our DFT code, 2 runs (3 to 12 atoms): 17 to 235 s each on 16 vCPUs (AMD EPYC, Intel Xeon).", "melt, quench and vibrations of the glass with PET-MAD, 6 runs (99 atoms): 888 to 1,535 s each on 4 vCPUs (AMD EPYC, Intel Xeon).", "r²SCAN relaxation of the glass in our DFT code, 6 runs (99 atoms): 70 to 394 s each on 16 vCPUs (AMD EPYC, Intel Xeon).", "levels of the glass in our DFT code, once with HSE06 and twice with dielectric-dependent PBE0, 6 runs (99 atoms): 195 to 486 s each on 16 vCPUs (AMD EPYC, Intel Xeon).", "melt and quench of the film with PET-MAD, 16 runs (147 atoms): 2,416 to 3,222 s each on 4 vCPUs (AMD EPYC).", "relaxation of the sheet on the film with PET-MAD and D3, 16 runs (183 atoms): 358 to 767 s each on 4 vCPUs (AMD EPYC).", "r²SCAN+rVV10 relaxation of the stack in our DFT code, 16 runs (183 atoms): 97 to 179 s each on 16 vCPUs (AMD EPYC)."]}